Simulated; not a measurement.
{"formula": "Na4SiSe4", "space_group": "Pnma", "property": "Bader charges", "method": {"name": "r²SCAN+rVV10, with Bader's analysis of the density", "program": "our DFT code", "known_error": "In our tests on over 100 crystals, our DFT code's and VASP's mean charges of an element differed by 0.01 e in the median, and by about 0.3 e at most, in perchlorates, where our DFT code's match a calculation with all the electrons."}, "notes": ["A Bader charge is not an oxidation state: in a salt it's usually smaller, and in an alloy it also counts how the atoms share the space.", "Our own script averages the atoms' charges, and gives any maximum of the density on a bond between two like atoms of a non-metal or metalloid to those atoms.", "The remaining notes are on the crystal's structure and ground state.", "A real form can lie above another if it is made at high pressure or temperature. DFT can also misrank two forms, as r²SCAN puts rutile above anatase, and hcp Co above bcc.", "The gap in r²SCAN+rVV10 is typically 20 to 30% too narrow, by our tests."], "caution": "The crystal's structure or ground state is in some doubt; see the notes after the results.", "values": {"mean_charges_e": {"Na": 0.86, "Si": 2.21, "Se": -1.41}, "mean_basin_volumes_Å3": {"Na": 10.3, "Si": 8.2, "Se": 44.8}}, "structure": {"cell": {"a": 14.129, "b": 9.091, "c": 7.121}, "sites": [["Na", "4a", 0, 0, 0], ["Na", "4c", 0.0477, 0.25, 0.5033], ["Na", "8d", 0.2342, 0.5518, 0.6397], ["Si", "4c", 0.3338, 0.25, 0.7251], ["Se", "4c", 0.1793, 0.25, 0.8239], ["Se", "4c", 0.3579, 0.25, 0.4087], ["Se", "8d", 0.0953, 0.5464, 0.3456]], "relaxed_in": "r²SCAN+rVV10", "starting_structure": "a measured one from the Crystallography Open Database"}, "ground_state": {"method": "r²SCAN+rVV10", "program": "our DFT code", "energy_above_hull_meV_per_atom": 14, "magnetic_order": "none"}, "notes_on_the_results": {"notes": ["The remaining notes are on the crystal's structure and ground state.", "The crystal lies 14 meV per atom above another structure of this formula, one built by analogy with a form of Cs₄SiSe₄, in space group P-43n."]}, "run_times": {"this_property": ["Our DFT code, r²SCAN+rVV10 single point with Bader charges (36 atoms, 48 k-points): 41 s on 16 vCPUs (AMD EPYC)."]}}